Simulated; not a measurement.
{"formula": "InCrMo2O8", "space_group": "P-3m1", "property": "electronic permittivity and Born charges", "method": {"name": "HSE06 perturbation theory, with the ions held, on the structure from r²SCAN+U (U = 1 eV on Cr and 2.7 eV on Mo), in its magnetic order and averaged over that order's domains", "program": "dft", "known_error": "In our tests of HSE06 on 15 magnetic insulators, beside four in which it gave no value or didn't finish, the electronic permittivity was typically 6% from the measured one, and no crystal's mean error was much over 10%, except in two compounds of Eu, whose values were 20 and 51% too high."}, "notes": ["The indices and the reflectance, at normal incidence, hold well below the gap and above the vibrations, and the polarisability is by Clausius and Mossotti's relation. A single permittivity is a mean over directions, and the single index and the reflectance follow from the mean electronic permittivity. The principal indices are listed lowest first, and the birefringence is their spread.", "Tensors have x along a and y in the plane of a and b, and a Born tensor is that of the atom at its site's listed position, with a row for each direction of the field. An element's sites are numbered in the structure's order.", "The structure's stability wasn't tested in HSE06.", "The remaining notes are on the crystal's structure and ground state.", "In our tests on oxides, the gap in r²SCAN with a U missed measured ones by 0.5 eV on average, and was about as often too wide as too narrow.", "r²SCAN+U can choose the wrong magnetic order, or give one to a crystal that really has none."], "values": {"electronic_permittivity": 3.8, "refractive_index": 1.95, "principal_refractive_indices": [1.861, 1.992, 1.992], "birefringence": 0.131, "reflectance_below_the_gap": 0.104, "electronic_polarisability_Å3_per_formula_unit": 23.1, "electronic_permittivity_tensor": [[3.97, 0, 0], [0, 3.97, 0], [0, 0, 3.46]], "born_charges_e": [{"site": "In", "mean": 1.92, "tensor": [[1.74, 0, 0], [0, 1.74, 0], [0, 0, 2.27]]}, {"site": "Cr", "mean": 4.77, "tensor": [[5.02, 0, 0], [0, 5.02, 0], [0, 0, 4.26]]}, {"site": "Mo", "mean": 4.38, "tensor": [[4.83, 0, 0], [0, 4.83, 0], [0, 0, 3.48]]}, {"site": "O1", "mean": -1.3, "tensor": [[-0.74, 0, 0], [0, -0.74, 0], [0, 0, -2.44]]}, {"site": "O2", "mean": -2.14, "tensor": [[-3.39, 1.56, 1.11], [1.56, -1.59, -0.64], [0.85, -0.49, -1.43]]}]}, "structure": {"cell": {"a": 5.669, "c": 7.193}, "sites": [["In", "1a", 0, 0, 0], ["Cr", "1b", 0, 0, 0.5], ["Mo", "2d", "1/3", "2/3", 0.2629], ["O", "2d", "1/3", "2/3", 0.0234], ["O", "6i", 0.1608, 0.8392, 0.3389]], "relaxed_in": "r²SCAN+U (U = 1 eV on Cr and 2.7 eV on Mo)", "starting_structure": "a calculated one from the Open Quantum Materials Database"}, "ground_state": {"method": "r²SCAN+U", "program": "dft", "energy_above_hull_meV_per_atom": 168, "magnetic_order": "antiferromagnetic"}, "run_times": {"this_property": ["HSE06 single point (24 atoms, 12 k-points, spin-polarised): 42 s on 16 vCPUs (Intel Xeon).", "HSE06 DFPT permittivity and Born charges with their ground state (24 atoms, 12 k-points, further k-points of its own for the field's response, spin-polarised): 6.8 min on 32 vCPUs (Intel Xeon).", "Together these used 3.8 vCPU-hours."]}}